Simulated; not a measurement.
{"formula": "NaAg2BiI6", "space_group": "R3", "property": "orbital make-up of the electronic states", "method": {"name": "r²SCAN+rVV10, with Löwdin's projections of the states", "program": "our DFT code", "known_error": "In our tests on 61 crystals, our DFT code and VASP agreed within 0.05 eV on a centre and 1 point on a share nine times in ten, but another choice of orbitals often changes a share by 10 to 60% of itself, and typically moves a centre by 0.1 eV, or by 0.3 for an early metal's d and 0.7 for a metal's p."}, "notes": ["Our DFT code projects the states on free atoms' orbitals, made orthogonal by Löwdin's method, and our own script averages over energy, so counts and shares are approximate.", "A shell's centre is the mean energy of the middle 80% of its filled states, over all its element's atoms, and its marks are the means around their 10% and 90% points. Its count includes its share of the bonds, so a formally empty shell has one too.", "Energies are from the valence-band top, and states are counted down to −12 eV, or −17 for Bi 6s, Bi 6p and I 5p. A shell may have gaps between its marks, so its centre is a mean and needn't be a level. Weight in a distant band can pull a mark far out, and the centre too.", "The shares of the highest filled and the lowest empty state are means over any states that are degenerate with them. Those within 0.3 eV can differ, since a flatter band nearby can outweigh that state.", "The rest of the states lies in shells that aren't named, such as most elements' outer s, or in no orbital, as between the atoms. At the lowest empty state it is so large that the named shells are a poor description. Most metals' empty p shells aren't projected on, so their neighbours' counts and shares take in part of that weight.", "These states are calculated without spin–orbit coupling, which would split Bi 6p and I 5p.", "The remaining notes are on the crystal's structure and ground state.", "r²SCAN+rVV10 puts Cu's and Ag's filled d levels too high, so such a compound's gap is typically 1 to 2 eV too narrow, and can close.", "With spin–orbit coupling a gap in r²SCAN+rVV10 is usually too narrow, so it needn't be nearer the real one than the gap without."], "structure": {"cell": {"a": 7.636, "c": 21.131}, "sites": [["Na", "3a", 0, 0, 0], ["Ag", "3a", 0, 0, 0.1806], ["Ag", "3a", 0, 0, 0.6872], ["Bi", "3a", 0, 0, 0.5069], ["I", "9b", 0.0121, 0.3369, 0.7629], ["I", "9b", 0.027, 0.6907, 0.263]], "relaxed_in": "r²SCAN+rVV10", "starting_structure": "a calculated one from the Alexandria database"}, "values": {"filled_shells": {"Ag 4d": {"electrons_per_atom": 9.9, "centre_eV": -2.91, "lower_mark_eV": -3.8, "upper_mark_eV": -1.4}, "Bi 6s": {"electrons_per_atom": 2.0, "centre_eV": -10.81, "lower_mark_eV": -13.3, "upper_mark_eV": -5.0}, "Bi 6p": {"electrons_per_atom": 2.3, "centre_eV": null, "lower_mark_eV": null, "upper_mark_eV": -2.3}, "I 5p": {"electrons_per_atom": 5.4, "centre_eV": -2.14, "lower_mark_eV": -4.0, "upper_mark_eV": -0.7}}, "shares_within_0.3_eV_of_the_valence_band_top_percent": {"I 5p": 71, "Ag 4d": 27, "Bi 6p": 1, "the rest": 1}, "shares_within_0.3_eV_of_the_conduction_band_bottom_percent": {"Bi 6p": 48, "I 5p": 24, "the rest": 28}, "shares_of_the_highest_filled_state_percent": {"I 5p": 71, "Ag 4d": 27, "the rest": 1}, "shares_of_the_lowest_empty_state_percent": {"Bi 6p": 41, "I 5p": 16, "the rest": 43}}, "ground_state": {"method": "r²SCAN+rVV10", "program": "our DFT code", "energy_above_hull_meV_per_atom": 34, "magnetic_order": "none"}, "notes_on_the_results": {"notes": ["Part of Bi 6p lies far down, among the s bands, which pull its lower mark down to −10.5 eV, and can pull its centre too, which comes out at −4.19 eV, so neither is given as a value."]}, "run_times": {"this_property": ["Our DFT code, r²SCAN+rVV10 single point with density of states (10 atoms, 4×4×4 k-mesh, 9×9×9 k-mesh for the density of states): 4.4 min on 16 vCPUs (Intel Xeon)."]}}